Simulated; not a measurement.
{"formula": "ScAuSn", "space_group": "F-43m", "property": "lattice thermal conductivity", "of": {"temperature_K": 300}, "method": {"name": "the phonons' Boltzmann equation with three-phonon, four-phonon and isotope scattering, and wave-like tunnelling between branches, on forces from r²SCAN", "program": "The DFT code, phono3py 4.13 and FourPhonon 1.3, with our own scripts for the force constants", "known_error": "In our test of r²SCAN near 300 K on 44 crystals that are bonded in three dimensions, it lay typically 13% above single crystals' measured values and 50% above polycrystals', and one in ten was off by a factor of 2."}, "notes": ["The crystal is taken as perfectly ordered, and any mixing of its elements on one kind of site, as in a solid solution, would usually lower the conductivity, and greatly if their masses differ widely.", "The conductivity is a mean over directions, for the perfect lattice as it is at 0 K, whether or not that survives to this temperature.", "The force constants were fitted to the forces in 78 randomly displaced supercells, without the long-range forces of Born charges, for which the crystal's gap in r²SCAN is too narrow.", "The strongest bonds set the cubic forces' share, which says little of a loosely held atom.", "The carriers' medians are weighted by the heat that each mode carries, and that of the free path needn't be the product of the other two. These medians follow whichever modes still carry the heat, so more scattering can raise them.", "Branches are counted from the lowest at each wavevector.", "The phonons' mesh has 4,913 wavevectors, and a listed mode's share of the heat is that of all its equivalent wavevectors together. The modes nearest Γ also stand for the longer waves that the mesh misses, so their shares, and those of the lowest frequencies, depend on the mesh.", "Tunnelling between branches is in the conductivity, and is left out of the shares of the heat and of the medians.", "The grains' walls are taken to scatter every phonon.", "Wavevectors q are in the reciprocal axes of the conventional cell.", "The values leave out spin–orbit coupling.", "The remaining notes are on the crystal's structure and ground state.", "In an intermetallic compound, boride, carbide or silicide of a transition metal, the gap in r²SCAN can be too wide as well as too narrow.", "With spin–orbit coupling a gap in r²SCAN is usually too narrow, so it needn't be nearer the real one than the gap without."], "structure": {"cell": {"a": 6.464}, "sites": [["Sc", "4a", 0, 0, 0], ["Au", "4c", 0.25, 0.25, 0.25], ["Sn", "4b", 0.5, 0.5, 0.5]], "relaxed_in": "r²SCAN", "starting_structure": "a measured one from the Crystallography Open Database"}, "values": {"conductivity_W_per_m_K": 11, "isotopically_pure_conductivity_W_per_m_K": 11, "conductivity_in_100_nm_grains_W_per_m_K": 5.2, "frequency_below_which_heat_is_carried_in_100_nm_grains_cm-1": {"50%": 61, "90%": 136}, "percent_of_heat_by_the_lowest_three_branches_in_100_nm_grains": 86, "lattice_thermal_diffusivity_mm2_per_s": 6.1, "isochoric_heat_capacity_MJ_per_m3_K": 1.76, "heat_carriers": {"median_free_path_nm": 120, "median_speed_km_per_s": 2.1, "median_lifetime_ps": 50, "percent_of_heat_capacity_that_carries_half_the_heat": 1.2}, "frequency_below_which_heat_is_carried_cm-1": {"50%": 43, "90%": 92}, "percent_of_heat_by_frequency_cm-1": {"0 to 20": 9, "20 to 40": 32, "40 to 60": 30, "60 to 80": 16, "80 to 100": 6, "100 to 120": 1, "120 to 140": 3, "over 140": 4}, "percent_of_heat_by_branch": {"1": 32, "2": 25, "3": 37, "4": 3, "5": 1, "6": 1, "7 to 9": 3}, "modes_that_carry_the_most_heat": [{"branch": 3, "at": "q = (3/17, 1/17, 1/17)", "equivalent_wavevectors": 24, "frequency_cm-1": 42, "speed_km_per_s": 4.0, "lifetime_ps": 98, "percent_of_heat": 5.5}, {"branch": 3, "at": "q = (2/17, 0, 0)", "equivalent_wavevectors": 6, "frequency_cm-1": 25, "speed_km_per_s": 4.0, "lifetime_ps": 280, "percent_of_heat": 5.4}, {"branch": 3, "at": "q = (1/17, 1/17, 1/17)", "equivalent_wavevectors": 8, "frequency_cm-1": 24, "speed_km_per_s": 4.4, "lifetime_ps": 150, "percent_of_heat": 5.1}, {"branch": 3, "at": "q = (2/17, 2/17, 0)", "equivalent_wavevectors": 12, "frequency_cm-1": 37, "speed_km_per_s": 4.1, "lifetime_ps": 100, "percent_of_heat": 3.3}, {"branch": 1, "at": "q = (5/17, 3/17, 1/17)", "equivalent_wavevectors": 48, "frequency_cm-1": 37, "speed_km_per_s": 2.0, "lifetime_ps": 92, "percent_of_heat": 2.4}, {"branch": 2, "at": "q = (1/17, 1/17, 1/17)", "equivalent_wavevectors": 8, "frequency_cm-1": 12, "speed_km_per_s": 2.2, "lifetime_ps": 260, "percent_of_heat": 2.1}, {"branch": 1, "at": "q = (1/17, 1/17, 1/17)", "equivalent_wavevectors": 8, "frequency_cm-1": 12, "speed_km_per_s": 2.2, "lifetime_ps": 260, "percent_of_heat": 2.1}, {"branch": 3, "at": "q = (4/17, 0, 0)", "equivalent_wavevectors": 6, "frequency_cm-1": 48, "speed_km_per_s": 3.6, "lifetime_ps": 180, "percent_of_heat": 2.0}], "heat_capacity_weighted_anharmonic_linewidth_percent_of_frequency": 0.66, "cubic_forces_at_classical_thermal_displacements_percent_of_harmonic": 17, "four_phonon_percent_of_heat_carrying_phonons_scattering": 5, "tunnelling_percent_of_conductivity": 1}, "measured": ["Measured: thermal conductivity 11 W/(m K) (polycrystal, 295 K, less the electrons' part, flash diffusivity with Dulong-Petit heat capacity)."], "ground_state": {"method": "r²SCAN", "program": "dft", "energy_above_hull_meV_per_atom": 0, "magnetic_order": "none"}, "notes_on_the_results": {"notes": ["The conductivity would be 6% higher without four-phonon scattering, and 2% lower in the relaxation-time approximation.", "Our own correction for the longest sound waves, which phono3py's mesh samples poorly, gives 10% of the conductivity.", "By the fitted force constants, the lowest optical mode at Γ is 150 cm⁻¹, with 61% of its kinetic energy on Sn and 39% on Au; and the lowest mode of the waves that double the cell, at L, is 64 cm⁻¹, moving the atoms mostly across the wavevector, with 72% of its kinetic energy on Au and 22% on Sn.", "A separate calculation of its harmonic spectrum, by frozen waves, found no imaginary mode at its own wavevectors."]}, "run_times": {"this_property": ["Drawing of randomly displaced supercells: 1 s on 4 vCPUs (AMD EPYC).", "r²SCAN single point, 82 runs: from 12 s (18 atoms, 48 k-points) to 53 s (30 atoms, 80 k-points) on 16 vCPUs (AMD EPYC), summing to 30 min.", "phono3py and FourPhonon, phonon Boltzmann transport with three-phonon scattering and randomly sampled four-phonon processes, after a fit of force constants to given forces (3 atoms, 4,913 three-phonon q-points): 1.7 min on 16 vCPUs (AMD EPYC).", "Together these used 8.6 vCPU-hours."]}}